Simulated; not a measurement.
{"formula": "AgZn3InS5", "space_group": "P1", "property": "point defect", "of": {"defect": "In vacancy", "site": ["In", "1a", 0.4966, 0.7371, 0.1987]}, "method": {"name": "r²SCAN supercell at one k-point, searched from several starting structures in PBEsol, corrected for its size, and set against HSE06's band edges", "program": "VASP 6.6.1, with our DFT code for the band edges and the permittivity, and pydefect 0.10.1 for the correction", "known_error": "This sort of defect wasn't checked systematically, but donors' levels deeper than 0.1 eV were 0.4 eV from measured ones on average, and anion vacancies' 0.6 eV, and localised holes were up to 0.8 eV too deep; formation energies were 0.5 eV off for Schottky and Frenkel pairs, nearly all in halides, and a like calculation of neutral oxygen vacancies was 0.8 eV off."}, "notes": ["The remaining notes are on the crystal's structure and ground state.", "r²SCAN puts Cu's and Ag's filled d levels too high, so such a compound's gap is typically 0.6 to 1.1 eV too narrow, and can close."], "caution": "Some of these results are doubtful; see the notes after them.", "structure": {"cell": {"a": 6.433, "b": 6.788, "c": 10.397, "alpha": 70.84, "beta": 89.95, "gamma": 89.91}, "sites": [["Ag", "1a", 0, 0, 0], ["Ag", "1a", 0.498, 0.5224, 0.6046], ["Zn", "1a", 0.0013, 0.1942, 0.5921], ["Zn", "1a", 0.4951, 0.9396, 0.7926], ["Zn", "1a", 0.4966, 0.3366, 0.0077], ["Zn", "1a", 0.496, 0.1272, 0.4069], ["Zn", "1a", 0.9893, 0.3921, 0.2111], ["Zn", "1a", 0.9945, 0.8012, 0.4052], ["In", "1a", 0.4966, 0.7371, 0.1987], ["In", "1a", 0.9962, 0.603, 0.803], ["S", "1a", 0.3585, 0.8151, 0.3969], ["S", "1a", 0.3602, 0.1768, 0.5982], ["S", "1a", 0.3605, 0.3867, 0.2072], ["S", "1a", 0.3802, 0.6019, 0.8181], ["S", "1a", 0.3932, 0.0177, 0.9891], ["S", "1a", 0.8579, 0.9498, 0.785], ["S", "1a", 0.8591, 0.3456, 0.0143], ["S", "1a", 0.8622, 0.1266, 0.4004], ["S", "1a", 0.8807, 0.7168, 0.2165], ["S", "1a", 0.8926, 0.5239, 0.596]], "relaxed_in": "r²SCAN", "starting_structure": "a calculated one from the Materials Project"}, "values": {"host_band_gap_eV": 2.41, "stable_charges": [2, 1, -1, -2, -3], "further_charges_may_be_stable": true, "transition_levels": [{"charges": "+2/+1", "above_valence_band_eV": 0.14, "below_conduction_band_eV": 2.27}, {"charges": "+1/-1", "above_valence_band_eV": 0.89, "below_conduction_band_eV": 1.52}, {"charges": "-1/-2", "above_valence_band_eV": null, "below_conduction_band_eV": null}, {"charges": "-2/-3", "above_valence_band_eV": 1.72, "below_conduction_band_eV": 0.69, "kind": "hole localised at the defect"}], "formation_energy_with_fermi_level_at_valence_band_top_eV": {"+3": 1.98, "+2": 1.49, "+1": 1.63, "0": 2.6, "-1": 3.4, "-2": 4.87, "-3": 6.59}, "formation_energy_with_fermi_level_in_mid_gap_eV": 2.2, "growth_for_these_energies": {"favours_the_defect": "most", "chemical_potentials_from_elements_at_0_K_eV": {"In": -2.06}, "in_equilibrium_with": ["the phases into which the crystal would decompose, in its place", "solid AgInS₂ from the Materials Project", "solid AgS₂ (structure by analogy)"]}, "opposite_growth": {"chemical_potentials_from_elements_at_0_K_eV": {"In": -0.93}, "in_equilibrium_with": ["the phases into which the crystal would decompose, in its place", "elemental Ag", "solid AgInS₂ from the Materials Project", "solid AgIn₅S₈ from the Materials Project"], "adds_to_formation_energy_eV": 1.13}, "unpaired_electrons": {"+2": 1, "+1": 0, "-1": 0, "-2": 1, "-3": 0}, "capture_of_a_carrier": {"charge_before": 1, "captures": "electron", "zero_phonon_line_eV": 1.43, "relaxation_energy_eV": 1.62, "mean_phonon_energy_meV": null, "huang_rhys_factor": null, "classical_barrier_to_nonradiative_capture_eV": null, "emission_peak_if_radiative_eV": null, "emission_width_at_300_K_eV": null}}, "ground_state": {"method": "r²SCAN", "program": "our DFT code", "energy_above_hull_meV_per_atom": 15, "magnetic_order": "none"}, "notes_on_the_results": {"notes": ["Charges from +3 to −3 were calculated, in a supercell of 80 atoms whose images lie 12.2 Å apart. There, at one mean-value k-point, away from Γ, VASP relaxed 54 defect structures with PBEsol, and then, with r²SCAN, the best at each charge that the defect held. A relaxation stops, often at its first step in the second functional, once it is predicted to gain under 4 meV more in the first or 8 meV in the second, and that gain is counted. One that runs out of steps may have up to 50 meV left. The size correction (after Kumagai and Oba) uses a static permittivity of 8.7 to 9.1 by axis. Of two sites it is on the one that is lowest at a charge of −3, by 0.36 eV in PBEsol. Its other charges were started only there, and on another site its levels may differ.", "Aligned by the mean electrostatic potential, HSE06's valence-band top lies 0.48 eV below r²SCAN's, and its conduction-band bottom 0.19 eV above r²SCAN's, whose gap is 1.74 eV with the supercell's settings. Unless it is said below, a deep level stays put while those edges move, so its depth changes by that edge's shift.", "The level (+1/−1) takes more than one electron at once, but there the charge 0 lies 0.09 eV higher, so near that a negative U isn't shown. The level (−1/−2) isn't settled, since if the localised hole comes out too deep, it comes out too near the valence band. The crossing (−1/−3) doesn't depend on that, and lies 1.59 eV above the valence-band top. At the level (−2/−3) the hole is localised on a single S (one with 1 Ag and 2 Zn neighbours). Its energy is taken from the orbital that it empties, in the distorted cell with that orbital filled, since r²SCAN would spread it out, and moves with the valence-band top from r²SCAN to HSE06.", "At a charge of −3, its 4 nearest S (at first 2.45 to 2.51 Å away) move about 0.15 Å inwards. At a charge of −1, one S atom nearby moves 1.1 Å towards the site, and then has 1 S at 2.11 Å, 1 Zn at 2.33 Å and 1 Ag at 2.51 Å, while one other S atom moves 0.8 Å towards the site. At a charge of +1, one S atom nearby moves 2.2 Å, into the empty site, and then has 2 S at 2.08 to 2.12 Å. At a charge of +2, with one unpaired electron and 64% of the atoms' spin on two S, one S atom nearby moves 2.5 Å, into the empty site, and then has 2 S at 2.06 to 2.11 Å. At a charge of −2 the defect has the localised hole. 51% of its orbital is on one S, with 17% on one Ag nearby. The S's 2 bonds to Zn, of 2.23 Å, lengthen by 0.08 Å, and its bond to Ag, of 2.47 Å, shortens by 0.02 Å. The S moves 0.25 Å relative to those neighbours.", "These energies put the crystal 15 meV per atom above its competing phases of other formulas, which is within the functional's error, so it is taken as level with them, which narrows the chemical potentials' range or fixes them.", "At a charge of +1 the defect can capture an electron from the conduction-band bottom, which frees 1.43 eV. The atoms then rearrange, by 15.6 amu^½ Å in mass-weighted distance, and give 1.62 eV to phonons, which is more than that, so it gives off no light. Of that relaxation, 0.09 eV is the correction for the cell's size, mostly for the ions' polarisation beyond it. The motion and its forces are only those within the cell. An atom moves by 1.5 Å or more, so that distance is too long if a like site lies nearer. By the forces that set off that motion, the phonons' mean energy is 19 meV, and so the Huang–Rhys factor is 86. The two states' parabolas cross 0.01 eV up, which is the classical barrier to capture without light. Any error in HSE06's gap passes into these energies. This capture is at the level (+1/0), 0.97 eV above the valence-band top and 1.43 eV below the conduction-band bottom. That isn't among the levels above, since the state at a charge of 0 misses being stable by 0.09 eV where it comes nearest. In that state, with one unpaired electron and 58% of the atoms' spin on three S, one S atom nearby moves 1.2 Å, and then has 1 S at 2.04 Å and 1 Zn at 2.41 Å, while one other S atom moves 0.8 Å. One pair of parabolas doesn't describe so long a move, so the phonons' energy, the Huang–Rhys factor and the barrier can't be trusted. In our tests in GaN, this method's emission peaks were 0.15 to 0.9 eV too low.", "At a charge of −1 or above, the vacancy's holes can bond the anions around it in many ways. So further starting structures brought those anions together, or moved one towards the empty site. The most promising new structures, if any, were also relaxed in r²SCAN, and count where it finds them clearly lower. A still lower one isn't ruled out. That near the valence-band top, and at so high a charge, (+2/+1) may not lie in the gap at all, given the error of the correction for the cell's size.", "With the Fermi level at the conduction-band bottom, Zn on In's site and a distant vacancy of Zn together cost 1.6 eV less, so there this vacancy may turn into such a pair.", "These numbers aren't settled, and are only for information. Counted from the valence-band top, the runs put the level (−1/−2) at 1.46 eV.", "With the Fermi level less than 0.21 eV below the conduction-band bottom its energy is below zero, so it would form until it had pushed the Fermi level back.", "At a charge of +3, where it isn't stable, the last carriers may be the band's own, which only so small a cell holds near the defect. The size correction reaches 2.3 eV, so the energy at a charge of −3 is less sure. The level (+2/+1) lies inside r²SCAN's own valence band, and would leave the gap if it moved with that edge to HSE06's. The charge −2 is stable by only 0.13 eV, which is within this method's error, so it may not be stable at all. Only the nearest neighbours are listed, so longer bonds may be left out. HSE06 often makes so wide a gap too narrow, by a few tenths of an eV or, in the widest, by over 2 eV, so levels may lie further from one edge or both than is given, and one just inside the true gap may be missed. The edges' error also passes into the formation energies of charged states, and of those with a shallow or localised carrier."]}, "run_times": {"this_property": ["Our DFT code, r²SCAN single point (20 atoms, 24 k-points): 15 s on 4 vCPUs (AMD EPYC).", "Our DFT code, HSE06 single point (20 atoms, 24 k-points): 79 s on 32 vCPUs (AMD EPYC).", "Our DFT code, r²SCAN single point with band energies (20 atoms, 54 k-points, bands at 4 k-points): 31 s on 4 vCPUs (AMD EPYC).", "Our DFT code, r²SCAN DFPT Γ-point phonons, permittivity and Born charges with their ground state (20 atoms, 36 k-points, further k-points of its own for the field's response): 11 s on one H100 GPU.", "pydefect, finite-size charge corrections, 67 runs: 1 to 4 s each on 4 vCPUs, summing to 2.4 min.", "Its runs, timed or not, include those on the perfect crystal, and any on an element, but not those behind its hull of competing phases."]}}